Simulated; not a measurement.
{"material": "BiAl₀.₅Lu₀.₅O₃/KTa₀.₅Nb₀.₅O₃ on SrTiO₃(001)", "family": "junctions of perovskite oxides", "design": {"substrate": "SrTiO3", "face": "001", "first": "BiAl0.5Lu0.5O3", "second": "KTa0.5Nb0.5O3"}, "junction": "BiAl₀.₅Lu₀.₅O₃/KTa₀.₅Nb₀.₅O₃ on SrTiO₃(001)", "structure": "perovskite", "substrate": "SrTiO₃", "face": "(001)", "method": {"program": "dft", "version": "0.2.0 for most permittivities and relaxations of superlattices", "settings": "PAW at 520 eV. Each layer is relaxed in r²SCAN as a strained bulk crystal. Its band edges are those of a dielectric-dependent hybrid, which is PBE0 with its share of exact exchange set once to the inverse of the layer's electronic permittivity in r²SCAN. r²SCAN adds the shifts from a finer k-mesh and from spin–orbit coupling. The potentials at the atoms of an r²SCAN superlattice line up the two layers, whose middles are held while the interfaces relax, and the barriers are the mean of its two interfaces'."}, "check_against_measurements": {"summary": "The barrier for holes was compared with five measured junctions (Schafranek et al., 2011; Treske et al., 2015; Baniecki et al., 2017; Kim et al., 2019; Hoffmann et al., 2026), which are too few for a verdict. Two of the five are photoemission values that their authors think 0.3 and 0.4 eV too small, and two more junctions were left out since laboratories disagree. Its mean error was 0.58 eV in a value, more than the measured values' mean size of 0.34 eV, and 0.43 eV in a change between two junctions, which beats predicting no change (0.73 eV) only through one of the five. Two barriers calculated as 1.1 eV were measured as 0.16 and 0.30 eV, and one calculated as −0.54 eV as 0.15 eV. HSE06, which hadn't been chosen beforehand, did better on the same five, with 0.37 eV in a value and 0.16 eV in a change. The barrier for electrons did worse than predicting no change, with a mean error of 1.2 eV on six junctions, whose values were derived from valence offsets and gaps, or from tunnelling fits that their authors call underestimates (Kim et al., 2017 and 2019; Cho et al., 2021). Alloys and the gaps are unchecked.", "properties": {"barrier for holes": {"bar": "missed, with too few cases, an error in a change of 0.43 eV, against a bar of 0.35 and 0.73 for predicting no change, and an error in a value of 0.58 eV, against a bar of 0.17", "least_change_taken_as_resolved": "0.75 eV"}}, "failed": {"barrier for electrons": "an error in a change of 0.83 eV, against a bar of 0.13 and 0.27 for predicting no change"}}, "warnings": "An alloy is one small ordered cell, the interfaces are undoped, and the atoms don't vibrate. Whether a layer could be grown, or would relax its strain, separate or take another structure, is untested. Each bulk layer keeps a centre of inversion, so a ferroelectric is calculated unpolarised. The superlattice's free planes can polarise. In five junctions with a titanate, barring their moves in the plane changed the r²SCAN line-up by up to 0.05 eV. Relaxed in the DFT code's r²SCAN, eleven alloys' lattice constants lay from 0.1% below to 0.8% above the interpolated ones, so an alloy's strains can be out by that much. Two B cations in equal amounts are in rock-salt order, whose gap may be far from a random alloy's. The layers share an AO plane at one interface and a BO₂ plane at the other, and the barriers are the mean of the two. Those planes leave no charge even where the cations' valences differ, so any electron gas is left out.", "definitions": "The barrier for electrons is the second layer's conduction edge less the first's, and that for holes is the first's valence edge less the second's. Of the four methods, the last is the result, and the only one that the check against measurements speaks of. The substrate only sets the lattice in the plane. Strain is positive under tension, against a lattice that in an alloy is interpolated linearly between calculated ones.", "barriers_from_the_first_layer_into_the_second_eV": {"r²SCAN": {"electrons": -0.908, "holes": 0.318}, "HSE06": {"electrons": -0.811, "holes": 0.467}, "dielectric-dependent hybrid": {"electrons": -0.784, "holes": 0.481}, "that hybrid with spin–orbit coupling": {"electrons": -0.501, "holes": 0.46}}, "calculated_alignment": "staggered (type II)", "layers": [{"material": "BiAl₀.₅Lu₀.₅O₃", "is_an_ordered_model_of_an_alloy": true, "strains_along_the_cell_vectors_in_the_plane_percent": [-1.66, -1.66], "principal_strains_in_the_plane_percent": [-1.66, -1.66], "strain_along_the_growth_percent": 3.45, "mean_bonds_A": {"Al–O": 1.91, "Lu–O": 2.195}, "mean_B_O_B_angles_degrees": {"in the plane": 150.0, "across the plane": 153.5}, "electronic_permittivity_r2scan": 5.51, "share_of_exact_exchange": 0.181, "orbitals_of_the_edges_r2scan": {"valence": {"O 2p": 0.79, "Lu 4f": 0.032, "Bi 6s": 0.141, "Bi 6p": 0.025}, "conduction": {"O 2s": 0.119, "O 2p": 0.12, "Lu 6s": 0.021, "Lu 5d": 0.179, "Bi 6s": 0.028, "Bi 6p": 0.529}}, "gap_eV": {"r²SCAN": 2.89, "HSE06": 3.57, "dielectric-dependent hybrid": 3.764, "that hybrid with spin–orbit coupling": 3.419}, "structure_before_relaxing_A": {"symbols": ["O", "O", "O", "O", "O", "O", "O", "O", "O", "O", "O", "O", "Al", "Lu", "Lu", "Al", "Bi", "Bi", "Bi", "Bi"], "cell": [[5.524, 0.0, 0.0], [0.0, 5.524, 0.0], [0.0, 0.0, 8.022967]], "positions": [[1.2429, 1.5191, -0.20059], [4.0049, 1.2429, 0.20059], [1.5191, 4.2811, -0.20059], [4.2811, 4.0049, 0.20059], [0.276178, 0.0, 2.005742], [2.485822, 2.762, 2.005742], [1.5191, 1.2429, 4.212074], [4.2811, 1.5191, 3.810893], [1.2429, 4.0049, 4.212074], [4.0049, 4.2811, 3.810893], [-0.276178, 0.0, 6.017225], [3.038178, 2.762, 6.017225], [0.0, 0.0, 0.0], [2.762, 2.762, 0.0], [0.0, 0.0, 4.011484], [2.762, 2.762, 4.011484], [2.762, 0.0, 2.005742], [0.0, 2.762, 2.005742], [2.762, 0.0, 6.017225], [0.0, 2.762, 6.017225]]}, "structure_after_relaxing_A": {"symbols": ["O", "O", "O", "O", "O", "O", "O", "O", "O", "O", "O", "O", "Al", "Lu", "Lu", "Al", "Bi", "Bi", "Bi", "Bi"], "cell": [[5.524, 0.0, 0.0], [0.0, 5.524, 0.0], [0.027017, -0.559645, 8.21682]], "positions": [[0.980078, 1.047213, 8.052841], [4.055938, 1.081213, 0.476616], [1.495079, 3.883142, 7.740204], [4.570938, 3.917142, 0.163979], [0.453537, 0.051734, 1.917961], [2.321972, 2.430444, 2.190449], [1.822447, 0.87532, 4.272389], [4.243571, 1.400965, 3.631794], [1.307446, 3.563391, 4.585026], [3.72857, 4.089035, 3.944431], [5.09748, -0.611379, 6.298859], [3.229045, 2.533912, 6.026372], [0.0, -0.0, -0.0], [2.762, 2.762, 0.0], [0.013508, -0.279822, 4.10841], [2.775508, 2.482178, 4.10841], [2.777779, 0.136208, 2.263865], [-0.002271, 2.34597, 1.844545], [2.773238, -0.695853, 5.952955], [0.029287, 2.618386, 6.372275]]}}, {"material": "KTa₀.₅Nb₀.₅O₃", "is_an_ordered_model_of_an_alloy": true, "strains_along_the_cell_vectors_in_the_plane_percent": [-2.18, -2.18], "principal_strains_in_the_plane_percent": [-2.18, -2.18], "strain_along_the_growth_percent": 0.86, "mean_bonds_A": {"Ta–O": 1.972, "Nb–O": 1.974}, "mean_B_O_B_angles_degrees": {"in the plane": 179.9, "across the plane": 180.0}, "electronic_permittivity_r2scan": 5.23, "share_of_exact_exchange": 0.191, "orbitals_of_the_edges_r2scan": {"valence": {"O 2p": 0.999}, "conduction": {"Ta 5d": 0.428, "Nb 4d": 0.568}}, "gap_eV": {"r²SCAN": 2.3, "HSE06": 3.226, "dielectric-dependent hybrid": 3.461, "that hybrid with spin–orbit coupling": 3.378}, "structure_before_relaxing_A": {"symbols": ["O", "O", "O", "O", "O", "O", "O", "O", "O", "O", "O", "O", "Ta", "Nb", "Nb", "Ta", "K", "K", "K", "K"], "cell": [[5.524, 0.0, 0.0], [0.0, 5.524, 0.0], [0.0, 0.0, 8.092222]], "positions": [[1.2429, 1.5191, -0.202307], [4.0049, 1.2429, 0.202307], [1.5191, 4.2811, -0.202307], [4.2811, 4.0049, 0.202307], [0.276198, 0.0, 2.023055], [2.485802, 2.762, 2.023055], [1.2429, 1.5191, 4.248418], [4.0049, 1.2429, 3.843804], [1.5191, 4.2811, 4.248418], [4.2811, 4.0049, 3.843804], [-0.276198, 0.0, 6.069166], [3.038198, 2.762, 6.069166], [0.0, 0.0, 0.0], [2.762, 2.762, 0.0], [0.0, 0.0, 4.046111], [2.762, 2.762, 4.046111], [2.762, 0.0, 2.023055], [0.0, 2.762, 2.023055], [2.762, 0.0, 6.069166], [0.0, 2.762, 6.069166]]}, "structure_after_relaxing_A": {"symbols": ["O", "O", "O", "O", "O", "O", "O", "O", "O", "O", "O", "O", "Ta", "Nb", "Nb", "Ta", "K", "K", "K", "K"], "cell": [[5.524, 0.0, 0.0], [0.0, 5.524, 0.0], [0.000159, 0.0, 8.055068]], "positions": [[1.381514, 1.382633, 8.055112], [4.141329, 1.381298, -6.7e-05], [1.382831, 4.142702, 8.055135], [4.142646, 4.141367, -4.4e-05], [-2.8e-05, -3.6e-05, 2.007896], [2.762108, 2.761964, 2.019638], [1.379409, 1.380702, 4.027467], [4.143434, 1.379367, 4.027578], [1.380726, 4.144633, 4.02749], [4.144751, 4.143298, 4.027601], [5.524188, 3.6e-05, 6.047172], [2.762051, 2.762036, 6.03543], [0.0, -0.0, 0.0], [2.762, 2.762, 0.0], [8e-05, -0.0, 4.027534], [2.76208, 2.762, 4.027534], [2.762051, -1.1e-05, 2.01378], [2.8e-05, 2.761989, 2.013754], [2.762108, 1.1e-05, 6.041288], [0.000131, 2.762011, 6.041314]]}}], "superlattice": {"thicknesses_A": {"BiAl₀.₅Lu₀.₅O₃": 22.6, "KTa₀.₅Nb₀.₅O₃": 26.2}, "atoms_held": [1, 3, 6, 8, 11, 14, 17, 20, 23, 26, 29, 31, 34, 36, 39, 42, 45, 48, 51, 53, 56, 59, 63, 66, 70, 73, 76, 79, 82, 85, 89, 92, 95, 98, 102, 105, 108, 111, 115, 118], "structure_before_relaxing_A": {"symbols": ["O", "O", "O", "O", "O", "O", "O", "O", "O", "O", "O", "O", "O", "O", "O", "O", "O", "O", "O", "O", "O", "O", "O", "O", "O", "O", "O", "O", "O", "O", "O", "O", "O", "Al", "Al", "Al", "Lu", "Lu", "Lu", "Lu", "Lu", "Al", "Al", "Al", "Bi", "Bi", "Bi", "Bi", "Bi", "Bi", "Bi", "Bi", "Bi", "Bi", "Bi", "O", "O", "O", "O", "O", "O", "O", "O", "O", "O", "O", "O", "O", "O", "O", "O", "O", "O", "O", "O", "O", "O", "O", "O", "O", "O", "O", "O", "O", "O", "O", "O", "O", "O", "O", "O", "O", "O", "O", "Ta", "Ta", "Ta", "Nb", "Nb", "Nb", "Nb", "Nb", "Nb", "Nb", "Ta", "Ta", "Ta", "K", "K", "K", "K", "K", "K", "K", "K", "K", "K", "K", "K", "K"], "cell": [[5.524, 0.0, 0.0], [0.0, 5.524, 0.0], [0.074813, -1.539024, 48.775226]], "positions": [[1.027875, 0.067834, 48.611247], [0.980078, 1.047213, 8.052841], [1.007095, 0.487568, 16.269661], [4.082955, 0.521568, 8.693436], [4.109972, -0.038077, 16.910256], [1.542876, 2.903763, 48.29861], [1.495079, 3.883142, 7.740204], [1.522096, 3.323497, 15.957024], [4.597955, 3.357497, 8.380799], [4.624972, 2.797852, 16.597619], [0.453537, 0.051734, 1.917961], [0.480554, 5.016089, 10.134781], [0.507571, 4.456444, 18.351601], [2.321972, 2.430444, 2.190449], [2.348989, 1.870799, 10.407269], [2.376006, 1.311154, 18.624089], [1.822447, 0.87532, 4.272389], [1.849464, 0.315675, 12.489209], [1.876481, -0.24397, 20.706029], [4.243571, 1.400965, 3.631794], [4.270588, 0.84132, 11.848614], [4.297605, 0.281675, 20.065434], [1.307446, 3.563391, 4.585026], [1.334463, 3.003746, 12.801846], [1.36148, 2.444101, 21.018666], [3.72857, 4.089035, 3.944431], [3.755587, 3.52939, 12.161251], [3.782604, 2.969745, 20.378071], [5.09748, 4.912621, 6.298859], [5.124497, 4.352976, 14.515679], [3.229045, 2.533912, 6.026372], [3.256062, 1.974267, 14.243192], [3.283079, 1.414622, 22.460012], [0.0, -0.0, -0.0], [0.027017, 4.964355, 8.21682], [0.054034, 4.40471, 16.43364], [2.789017, 2.202355, 8.21682], [2.816034, 1.64271, 16.43364], [0.013508, 5.244178, 4.10841], [0.040525, 4.684533, 12.32523], [0.067542, 4.124888, 20.54205], [2.775508, 2.482178, 4.10841], [2.802525, 1.922533, 12.32523], [2.829542, 1.362888, 20.54205], [2.777779, 0.136208, 2.263865], [2.804796, 5.100563, 10.480685], [2.831813, 4.540918, 18.697505], [5.521729, 2.34597, 1.844545], [0.024746, 1.786325, 10.061365], [0.051763, 1.22668, 18.278185], [2.773238, 4.828147, 5.952955], [2.800255, 4.268502, 14.169775], [0.029287, 2.618386, 6.372275], [0.056304, 2.058741, 14.589095], [0.083321, 1.499096, 22.805915], [1.455691, -0.156391, 24.610066], [1.45585, -0.156391, 32.665134], [1.456009, -0.156391, 40.720202], [4.215665, -0.157726, 24.609955], [4.215824, -0.157726, 32.665023], [4.215983, -0.157726, 40.720091], [4.216142, -0.157726, 48.775159], [1.457008, 2.603678, 24.610089], [1.457167, 2.603678, 32.665157], [1.457326, 2.603678, 40.720225], [4.216982, 2.602343, 24.609978], [4.217141, 2.602343, 32.665046], [4.2173, 2.602343, 40.720114], [4.217459, 2.602343, 48.775182], [0.074308, 3.98494, 26.617918], [0.074467, 3.98494, 34.672986], [0.074626, 3.98494, 42.728054], [2.836444, 1.22294, 26.62966], [2.836603, 1.22294, 34.684728], [2.836762, 1.22294, 42.739796], [1.453745, -0.158322, 28.637489], [1.453904, -0.158322, 36.692557], [1.454063, -0.158322, 44.747625], [4.21777, -0.159657, 28.6376], [4.217929, -0.159657, 36.692668], [4.218088, -0.159657, 44.747736], [1.455062, 2.605609, 28.637512], [1.455221, 2.605609, 36.69258], [1.45538, 2.605609, 44.747648], [4.219087, 2.604274, 28.637623], [4.219246, 2.604274, 36.692691], [4.219405, 2.604274, 44.747759], [0.074365, 3.985012, 22.602126], [0.074524, 3.985012, 30.657194], [0.074683, 3.985012, 38.712262], [0.074842, 3.985012, 46.76733], [2.836387, 1.223012, 30.645452], [2.836546, 1.223012, 38.70052], [2.836705, 1.223012, 46.755588], [0.074336, 3.984976, 24.610022], [0.074495, 3.984976, 32.66509], [0.074654, 3.984976, 40.720158], [2.836336, 1.222976, 24.610022], [2.836495, 1.222976, 32.66509], [2.836654, 1.222976, 40.720158], [2.762, 2.762, 0.0], [0.074416, 3.984976, 28.637556], [0.074575, 3.984976, 36.692624], [0.074734, 3.984976, 44.747692], [2.836416, 1.222976, 28.637556], [2.836575, 1.222976, 36.692624], [2.836734, 1.222976, 44.747692], [2.836387, 3.984965, 26.623802], [2.836546, 3.984965, 34.67887], [2.836705, 3.984965, 42.733938], [0.074364, 1.222965, 26.623776], [0.074523, 1.222965, 34.678844], [0.074682, 1.222965, 42.733912], [2.836285, 3.984987, 22.596242], [2.836444, 3.984987, 30.65131], [2.836603, 3.984987, 38.706378], [2.836762, 3.984987, 46.761446], [0.074467, 1.222987, 30.651336], [0.074626, 1.222987, 38.706404], [0.074785, 1.222987, 46.761472]]}, "structure_after_relaxing_A": {"symbols": ["O", "O", "O", "O", "O", "O", "O", "O", "O", "O", "O", "O", "O", "O", "O", "O", "O", "O", "O", "O", "O", "O", "O", "O", "O", "O", "O", "O", "O", "O", "O", "O", "O", "Al", "Al", "Al", "Lu", "Lu", "Lu", "Lu", "Lu", "Al", "Al", "Al", "Bi", "Bi", "Bi", "Bi", "Bi", "Bi", "Bi", "Bi", "Bi", "Bi", "Bi", "O", "O", "O", "O", "O", "O", "O", "O", "O", "O", "O", "O", "O", "O", "O", "O", "O", "O", "O", "O", "O", "O", "O", "O", "O", "O", "O", "O", "O", "O", "O", "O", "O", "O", "O", "O", "O", "O", "O", "Ta", "Ta", "Ta", "Nb", "Nb", "Nb", "Nb", "Nb", "Nb", "Nb", "Ta", "Ta", "Ta", "K", "K", "K", "K", "K", "K", "K", "K", "K", "K", "K", "K", "K"], "cell": [[5.524, 0.0, 0.0], [0.0, 5.524, 0.0], [0.074813, -1.539024, 48.775226]], "positions": [[1.417463, -0.185943, 48.77734], [0.980078, 1.047213, 8.052841], [0.977674, 0.43279, 16.490185], [4.082955, 0.521568, 8.693436], [3.996515, -0.17936, 16.835785], [1.495662, 2.597475, 48.803295], [1.495079, 3.883142, 7.740204], [1.495105, 3.28337, 15.918953], [4.597955, 3.357497, 8.380799], [4.627233, 2.702039, 16.564813], [0.373871, 0.05159, 1.965571], [0.480554, 5.016089, 10.134781], [0.402174, 3.967758, 18.356681], [2.42149, 2.466711, 2.132527], [2.348989, 1.870799, 10.407269], [2.392242, 1.878952, 18.493853], [1.855799, 0.915864, 4.193807], [1.849464, 0.315675, 12.489209], [1.758127, -0.037645, 20.304168], [4.328968, 1.528526, 3.637989], [4.270588, 0.84132, 11.848614], [4.323215, 0.606241, 20.534901], [1.301548, 3.595583, 4.553774], [1.334463, 3.003746, 12.801846], [1.10369, 2.463999, 20.741851], [3.698789, 4.181488, 3.911236], [3.755587, 3.52939, 12.161251], [3.7085, 3.116904, 20.315697], [5.088692, 4.91782, 6.302086], [5.124497, 4.352976, 14.515679], [3.230245, 2.582041, 6.002708], [3.256062, 1.974267, 14.243192], [2.955493, 1.507456, 22.600735], [0.04193, -0.10491, 0.038796], [0.027017, 4.964355, 8.21682], [-0.011479, 4.396771, 16.466421], [2.789017, 2.202355, 8.21682], [2.827878, 1.496197, 16.372403], [-0.004885, 5.304508, 4.127061], [0.040525, 4.684533, 12.32523], [-0.04287, 4.323592, 20.501677], [2.804534, 2.532707, 4.063789], [2.802525, 1.922533, 12.32523], [2.702415, 1.547031, 20.459967], [2.701663, 0.171386, 2.183913], [2.804796, 5.100563, 10.480685], [2.668832, 4.222039, 18.63542], [5.507273, 2.365279, 1.845764], [0.024746, 1.786325, 10.061365], [0.141065, 1.635828, 18.308757], [2.758774, 4.839655, 5.936289], [2.800255, 4.268502, 14.169775], [0.029049, 2.637624, 6.361408], [0.056304, 2.058741, 14.589095], [-0.170634, 1.623232, 22.280206], [1.320715, -0.004162, 24.475263], [1.45585, -0.156391, 32.665134], [1.46736, -0.162934, 40.734089], [4.060213, -0.131919, 24.619968], [4.215824, -0.157726, 32.665023], [4.212317, -0.162337, 40.743995], [4.284339, -0.271333, 49.12303], [1.425731, 2.749326, 24.615591], [1.457167, 2.603678, 32.665157], [1.467739, 2.583129, 40.735601], [4.223842, 2.61343, 24.749366], [4.217141, 2.602343, 32.665046], [4.212879, 2.581616, 40.744803], [4.312272, 2.488971, 49.032135], [0.055144, 4.101894, 26.625645], [0.074467, 3.98494, 34.672986], [0.093384, 3.961678, 42.737845], [2.743173, 1.26714, 26.649534], [2.836603, 1.22294, 34.684728], [2.825502, 1.19317, 42.7962], [1.419061, -0.11617, 28.674128], [1.453904, -0.158322, 36.692557], [1.472594, -0.201139, 44.858281], [4.185056, -0.106378, 28.646443], [4.217929, -0.159657, 36.692668], [4.232477, -0.194591, 44.806827], [1.403612, 2.653153, 28.649823], [1.455221, 2.605609, 36.69258], [1.470191, 2.563845, 44.858397], [4.177017, 2.66657, 28.620971], [4.219246, 2.604274, 36.692691], [4.230204, 2.563212, 44.797317], [-0.174277, 3.853637, 22.669306], [0.046561, 4.008033, 30.660204], [0.074683, 3.985012, 38.712262], [0.018595, 3.920143, 46.871951], [2.821702, 1.256458, 30.65395], [2.836546, 1.223012, 38.70052], [2.935965, 1.171531, 46.857145], [-0.024053, 4.147385, 24.68654], [0.074495, 3.984976, 32.66509], [0.076698, 3.972521, 40.815638], [2.760089, 1.395809, 24.552797], [2.836495, 1.222976, 32.66509], [2.836624, 1.21039, 40.657191], [2.726927, 2.790365, -0.044931], [0.041398, 4.048457, 28.688695], [0.074575, 3.984976, 36.692624], [0.071119, 3.947692, 44.976316], [2.799217, 1.28232, 28.611574], [2.836575, 1.222976, 36.692624], [2.841938, 1.188486, 44.689464], [2.779305, 4.068632, 26.646105], [2.836546, 3.984965, 34.67887], [2.841109, 3.958199, 42.776547], [0.022781, 1.317987, 26.646238], [0.074523, 1.222965, 34.678844], [0.077873, 1.19964, 42.775211], [2.678897, 4.222824, 22.515048], [2.817822, 4.012583, 30.659452], [2.836603, 3.984987, 38.706378], [2.844104, 3.971072, 46.872888], [0.055528, 1.252486, 30.660194], [0.074626, 1.222987, 38.706404], [0.084153, 1.169243, 46.84685]]}}, "run_times": ["r²SCAN relaxation of a strained layer in the DFT code, 4 runs (20 atoms): 36 to 87 s each on 16 vCPUs (AMD EPYC, Intel Xeon).", "r²SCAN bands and permittivity of a strained layer in the DFT code (20 atoms): 116 s on 16 vCPUs (AMD EPYC).", "r²SCAN, HSE06, dielectric-dependent hybrid and spin–orbit levels of a strained layer in the DFT code, 2 runs (20 atoms): 186 to 505 s each on 16 vCPUs (AMD EPYC, Intel Xeon).", "r²SCAN bands and permittivity of a strained layer in the DFT code (20 atoms): 442 s on 16 vCPUs (AMD EPYC).", "r²SCAN relaxation of the superlattice (120 atoms): 384 s on 16 vCPUs (AMD EPYC)."]}